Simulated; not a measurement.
{"formula": "MgZnSe2", "space_group": "P-4m2", "property": "point defect", "of": {"defect": "Se on Zn's site"}, "method": {"name": "r²SCAN+rVV10 supercell at one k-point, searched from several starting structures in PBEsol, corrected for its size, and set against HSE06's band edges, with the energies of the states that are stable or nearly so from a larger supercell of 96 atoms", "program": "VASP 6.6.1, with our DFT code for the band edges and the permittivity, and pydefect 0.10.1 for the correction", "known_error": "This sort of defect wasn't checked systematically, but donors' levels deeper than 0.1 eV were 0.4 eV from measured ones on average, and anion vacancies' 0.6 eV; formation energies were 0.5 eV off for Schottky and Frenkel pairs, nearly all in halides, and a like calculation of neutral oxygen vacancies was 0.8 eV off; those tests had no larger supercell."}, "notes": ["Charges from +4 to −2 were calculated, in a supercell of 48 atoms whose images lie 10.8 Å apart. There, at one mean-value k-point, away from Γ, VASP relaxed 24 defect structures with PBEsol, and then, with r²SCAN+rVV10, the best at each charge that the defect held. A relaxation stops, often at its first step in the second functional, once it is predicted to gain under 4 meV more in the first or 8 meV in the second, and that gain is counted. One that runs out of steps may have up to 50 meV left. The size correction (after Kumagai and Oba) uses a static permittivity of 7.8 to 8.1 by axis.", "The remaining notes are on the crystal's structure and ground state.", "The gap in r²SCAN+rVV10 is typically 20 to 30% too narrow, by our tests."], "caution": "Some of these results are doubtful; see the notes after them.", "values": {"host_band_gap_eV": 2.94, "stable_charges": [2, 1, 0, -1, -2], "transition_levels": [{"charges": "+2/+1", "above_valence_band_eV": 0.35, "below_conduction_band_eV": 2.59}, {"charges": "+1/0", "above_valence_band_eV": 0.79, "below_conduction_band_eV": 2.15}, {"charges": "0/-1", "above_valence_band_eV": 1.9, "below_conduction_band_eV": 1.04}, {"charges": "-1/-2", "above_valence_band_eV": 1.91, "below_conduction_band_eV": 1.03}], "formation_energy_with_fermi_level_at_valence_band_top_eV": {"+2": 0.57, "+1": 0.92, "0": 1.71, "-1": 3.62, "-2": 5.52}, "formation_energy_with_fermi_level_in_mid_gap_eV": 1.71, "growth_for_these_energies": {"favours_the_defect": "most", "chemical_potentials_from_elements_at_0_K_eV": {"Se": -0.07, "Zn": -1.59}, "in_equilibrium_with": ["the phases into which the crystal would decompose, in its place", "solid ZnSe from the Materials Project", "solid MgSe₂ from the Materials Project"]}, "opposite_growth": {"chemical_potentials_from_elements_at_0_K_eV": {"Se": -1.66, "Zn": 0.0}, "in_equilibrium_with": ["the phases into which the crystal would decompose, in its place", "elemental Zn", "solid MgSe from the Materials Project"], "adds_to_formation_energy_eV": 3.18}, "unpaired_electrons": {"+2": 0, "+1": 1, "0": 0, "-1": 1, "-2": 0}, "capture_of_a_carrier": {"charge_before": -1, "captures": "hole", "zero_phonon_line_eV": 1.9, "relaxation_energy_eV": 1.23, "mean_phonon_energy_meV": 9, "huang_rhys_factor": 131.9, "classical_barrier_to_nonradiative_capture_eV": 0.09, "emission_peak_if_radiative_eV": 0.67, "emission_width_at_300_K_eV": 0.6}}, "structure": {"cell": {"a": 4.08, "c": 5.817}, "sites": [["Mg", "1a", 0, 0, 0], ["Zn", "1c", 0.5, 0.5, 0.5], ["Se", "2g", 0, 0.5, 0.2629]], "relaxed_in": "r²SCAN+rVV10", "starting_structure": "an ordered model of a disordered alloy, made by putting other elements into a structure from the Materials Project or the Crystallography Open Database and relaxing it with the learned potential PET-OMat"}, "ground_state": {"method": "r²SCAN+rVV10", "program": "our DFT code", "energy_above_hull_meV_per_atom": 30, "magnetic_order": "none"}, "notes_on_the_results": {"notes": ["Aligned by the mean electrostatic potential, HSE06's valence-band top lies 0.34 eV below r²SCAN+rVV10's, and its conduction-band bottom 0.18 eV above r²SCAN+rVV10's, whose gap is 2.42 eV with the supercell's settings. Unless it is said below, a deep level stays put while those edges move, so its depth changes by that edge's shift.", "With r²SCAN+rVV10, VASP also relaxed the states that are stable or nearly so in a larger supercell, of 96 atoms whose images lie 14.2 Å apart, and corrected them likewise. That changed their energies by −0.04 eV at +2, +0.01 eV at +1, +0.05 eV at 0, −0.01 eV at −1 and −0.04 eV at −2. The results include those changes, while the structures, the relaxation that follows a capture and any other state's energy are the first cell's. Counting from the valence-band top, the first cell alone gave (+2/+1) at 0.30 eV; (+1/0) at 0.76 eV; (0/−2) at 1.95 eV.", "At a charge of +2, it has 4 Se at 2.54 to 2.61 Å, where Zn had 4 Se at 2.46 Å. At a charge of +1, with one unpaired electron and 82% of the atoms' spin on two Se, it has 4 Se at 2.51 to 3.03 Å, where Zn had 4 Se at 2.46 Å, and lies 0.5 Å off the site. At a charge of 0, it has 3 Se at 2.52 to 2.60 Å, where Zn had 4 Se at 2.46 Å, and lies 0.9 Å off the site. At a charge of −1, with one unpaired electron and 56% of the atoms' spin on one Se, it has 2 Se at 2.52 to 2.68 Å and 1 Mg at 2.90 Å, where Zn had 4 Se at 2.46 Å, and lies 1.4 Å off the site, and one Se atom has moved 0.8 Å away from the defect's site. At a charge of −2, it has 2 Se at 2.50 to 2.82 Å and 2 Mg at 2.63 Å, where Zn had 4 Se at 2.46 Å, and lies 1.6 Å off the site, and one Se atom has moved 1.2 Å away from the defect's site.", "These energies put the crystal 30 meV per atom above its competing phases of other formulas, which is within the functional's error, so it is taken as level with them, which narrows the chemical potentials' range or fixes them.", "At a charge of −1 the defect can capture a hole from the valence-band top, which frees 1.90 eV. The atoms then move, by 13.4 amu^½ Å in mass-weighted distance, and give 1.23 eV to phonons, so the emission peaks at 0.67 eV. Of that relaxation, 0.11 eV is the correction for the cell's size, mostly for the ions' polarisation beyond it. The motion and its forces are only those within the cell. By the forces that set off that motion, the phonons' mean energy is 9 meV, and so the Huang–Rhys factor is 132. That makes the band 0.25 eV wide at half its height in the cold, and 0.60 eV at 300 K. The two states' parabolas cross 0.09 eV up, which is the classical barrier to capture without light. Any error in HSE06's gap passes into these energies. Stiff modes rule the phonons' mean energy, so the Huang–Rhys factor is a lower bound. In our tests in GaN, this method's emission peaks were 0.15 to 0.9 eV too low.", "With the Fermi level less than 0.18 eV below the conduction-band bottom its energy is below zero, so it would form until it had pushed the Fermi level back.", "The charge −1 is stable by only 0.01 eV, which is within this method's error, so it may not be stable at all. Only the nearest neighbours are listed, so longer bonds may be left out. HSE06 often makes so wide a gap too narrow, by a few tenths of an eV or, in the widest, by over 2 eV, so levels may lie further from one edge or both than is given, and one just inside the true gap may be missed. The edges' error also passes into the formation energies of charged states, and of those with a shallow or localised carrier.", "The remaining notes are on the crystal's structure and ground state.", "Another structure of this formula, one from Alexandria in space group Pna2_1, lies 6 meV per atom below the crystal."]}, "run_times": {"this_property": ["Our DFT code, r²SCAN single point, 2 runs (4 atoms): 5 s (96 k-points) and 6 s (392 k-points) on 4 vCPUs (AMD EPYC).", "Our DFT code, r²SCAN single point with band energies, 3 runs (4 atoms): from 4 s (96 k-points, bands at 3 k-points) to 8 s (96 k-points, bands at 78 k-points) on 4 vCPUs (AMD EPYC), summing to 17 s.", "Our DFT code, HSE06 single point with band energies (4 atoms, 108 k-points, bands at 1 k-point): 15 s on 16 vCPUs (AMD EPYC).", "Our DFT code, r²SCAN DFPT Γ-point phonons, permittivity and Born charges with their ground state (4 atoms, 150 k-points, further k-points of its own for the field's response): 31 s on 4 vCPUs (AMD EPYC).", "pydefect, finite-size charge corrections, 28 runs: 2 to 3 s each on 4 vCPUs, summing to 59 s.", "Its runs, timed or not, include those on the perfect crystal, and any on an element, but not those behind its hull of competing phases."]}}